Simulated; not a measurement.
{"material": "amorphous SiO₂/largely crystalline HfO₂ with an oxide layer of 50% Al and 50% Ta, at 10.9×10¹⁴ cations/cm²", "family": "thinner and thicker dipole layers between amorphous silica and largely crystalline hafnia", "design": {"dopant": "Ta", "codopant": "Al", "share": 50, "cations": 12}, "added_cations_1e14_per_cm2": {"Al": 5.44, "Ta": 5.44}, "method": "Learned potentials made this structure. NEP89 quenched the two films, and PET-MAD relaxed them, and then, with every mass set to 25 u, melted the middle of the stack at 5000 K, held it at 3200 K for 4.5 ps, cooled it to 1400 K in 9 ps and then to 100 K, and relaxed it. r²SCAN at 500 eV (PAW, Γ point, dipole correction) then relaxed it for up to 12 steps, towards 0.12 eV/Å. Atoms tagged 0 stayed where the potentials put them, and those tagged 2 moved as one body. The undoped stacks' and crystalline oxides' values were calculated beforehand in the DFT code, with the same PAW files. A threshold shift is the vacuum step of a blank, which is the same stack with a layer of HfO₂, less this stack's. The blank's layer has as many cations as this one. What HSE06 adds to the blank is taken from a blank with eight. No cell was tested for whether bonds still join the silica to the hafnia.", "check_against_measurements": "At this dose the method failed its check. With La, Al and Y, mean shifts from the blank were 0.37 V off, where predicting no shift gives 0.29, though the three came out in the measured order. From the stack with no layer, which wasn't the check's zero, they were 0.20 V off. The measured values were interpolated or scaled from other doses, and the other elements and quantities are unchecked at this one. Measured with Al alone, in other stacks: +40 mV for each 10¹⁴/cm² (Suarez-Segovia et al., IEEE Electron Device Letters), and +0.12 V for 0.56 nm of its oxide (Zheng et al., IEEE Transactions on Electron Devices, 2022). Measured with Ta alone, in other stacks: about +0.1 V from a cap of unknown dose (Sato et al., VLSI Symposium 2008).", "limits": "There is no silicon channel, gate metal or fixed charge, and the layer was put at the interface by hand. The potentials have no explicit long-range electrostatics. PET-MAD's energies favour large dipoles more than r²SCAN's do, so it probably exaggerates differences between layers. The slab's free faces can set its gap. The melt's height is fixed by an assumed volume for each oxide, which the added thickness mostly repeats.", "note": "This is one small glass. Its step scatters from glass to glass by 0.6 to 1.2 V, depending on the layer, so only the mean of many is a prediction. A state's shares are as the DFT code divides it among the atoms, and another division would give other shares.", "zero_of_the_shifts": "The blank only adds HfO₂ to HfO₂, which should shift nothing, yet its vacuum step lies 0.41 ± 0.05 V from that of the stack with no layer, for an unknown cause. So the zero of these shifts is unsure by about that much, and those from the blank were mostly more negative than the measured ones.", "threshold_shift_of_all_cells_V": {"mean": 0.024, "standard_error": 0.073, "cells": 128, "mean_from_the_stack_with_no_layer": 0.434}, "r2SCAN": {"vacuum_step_hafnia_less_silica_eV": -2.408, "slab_gap_eV": 3.681, "highest_filled_state_shares": {"O": 0.95, "Si": 0.03, "Hf": 0.0, "Ta": 0.0, "Al": 0.01}, "lowest_empty_state_shares": {"O": 0.4, "Si": 0.0, "Hf": 0.17, "Ta": 0.43, "Al": 0.0}, "threshold_shift_V": 0.604, "largest_force_left_eV_per_angstrom": 1.499, "dopants": {"Al": {"effective_coordination_number": 3.92, "oxygen_bond_angstrom": 1.768, "share_of_its_oxygens_on_Si": 0.29, "share_of_its_oxygens_on_Hf": 0.46}, "Ta": {"effective_coordination_number": 4.44, "oxygen_bond_angstrom": 1.895, "share_of_its_oxygens_on_Si": 0.27, "share_of_its_oxygens_on_Hf": 0.42}}, "Si_O_Si_bridges": 40, "oxygens_on_one_Si": 16, "O_O_bonds": 0}, "structure_from_the_learned_potentials": {"cell_angstrom": [10.5, 10.5, 31.0], "elements": "O O Si O O O O O O Si Si O Si Si Si O O O Si O O O Si O O O Si Si O O Si O O O Si O Si O O Si O O O O O Si O Si O Si Si O O Si Si Si O O O O O Si O O O O Si Si O O O O Hf Hf O Hf O O Hf O Hf O O Hf Hf O Hf O Hf O O O O O O Hf O O O O O Hf O Hf O O Hf Hf O O Hf O O O O O O O O O Hf O O O O Hf O O Hf Hf Hf O O Hf O Hf Hf O O O O O Hf O Ta O O O Ta O O O O Al Ta O O O O O Al Ta O Al Ta O O Al Al O O O Ta O O O Al O O O", "tags": "100001000111110101000100000111101001000111011101100111001001000100101010111212121111222121222211111122111121212122212122121122121111222222221122111111111111111111111111111111111111", "positions_angstrom": [[5.039, 4.34, 10.426], [2.27, 1.735, 8.678], [4.449, 5.534, 6.481], [8.019, 7.15, 5.488], [8.524, 3.012, 6.713], [0.057, 4.996, 10.774], [5.318, 6.712, 5.74], [0.569, 9.319, 8.928], [6.514, 10.289, 7.978], [3.039, 0.771, 9.801], [3.955, 7.938, 14.001], [5.82, 8.443, 10.008], [1.546, 2.062, 11.61], [5.973, 8.614, 11.627], [6.81, 8.898, 8.796], [4.014, 6.515, 14.907], [5.598, 1.404, 6.115], [8.325, 9.063, 9.414], [6.651, 0.181, 6.38], [6.735, 7.722, 7.686], [9.37, 0.597, 8.132], [4.658, 0.725, 16.518], [8.494, 4.187, 7.825], [1.124, 5.967, 8.604], [9.398, 8.479, 7.179], [2.342, 7.92, 7.457], [1.857, 1.486, 7.091], [9.753, 3.608, 10.507], [6.029, 10.181, 11.886], [4.247, 4.746, 12.929], [8.312, 0.374, 14.932], [7.057, 4.287, 8.526], [2.795, 3.092, 11.547], [2.818, 5.676, 6.387], [5.484, 4.293, 8.87], [0.955, 1.946, 13.1], [4.62, 2.615, 6.613], [8.17, 0.663, 5.944], [8.886, 5.684, 7.409], [8.103, 8.177, 13.449], [7.42, 7.996, 12.003], [9.709, 8.01, 13.37], [1.88, 10.378, 6.859], [4.158, 4.635, 16.681], [0.312, 2.414, 10.681], [1.259, 5.9, 10.212], [4.791, 5.529, 8.076], [3.733, 4.406, 11.404], [7.435, 7.017, 14.346], [1.972, 9.331, 8.092], [1.638, 6.504, 7.137], [8.575, 3.434, 11.576], [7.778, 9.638, 14.033], [5.158, 1.047, 11.946], [9.27, 1.555, 6.809], [6.573, 7.714, 6.066], [4.862, 7.9, 12.632], [0.367, 1.914, 6.532], [4.869, 4.063, 5.881], [7.834, 0.048, 16.461], [4.868, 2.918, 8.215], [9.285, 6.987, 6.527], [3.149, 9.836, 9.084], [6.115, 2.286, 12.143], [9.59, 3.572, 8.853], [6.321, 9.27, 5.594], [7.918, 6.307, 15.721], [9.541, 9.507, 8.435], [2.045, 0.629, 11.081], [3.066, 2.214, 6.293], [2.752, 5.488, 10.697], [0.346, 6.641, 6.136], [4.847, 4.423, 21.349], [8.389, 4.199, 21.435], [1.366, 5.602, 19.818], [3.102, 0.769, 23.974], [6.517, 0.578, 21.748], [8.352, 9.86, 23.496], [4.843, 9.596, 21.273], [6.6, 7.456, 25.509], [7.862, 9.072, 17.782], [3.591, 7.108, 17.715], [2.877, 3.35, 21.571], [6.475, 1.759, 19.904], [10.101, 6.016, 23.986], [3.098, 4.642, 25.459], [8.355, 3.352, 25.082], [4.725, 2.828, 20.13], [4.853, 8.603, 25.08], [2.214, 9.487, 17.535], [1.353, 7.132, 23.693], [4.85, 1.887, 23.689], [4.852, 7.135, 23.691], [3.1, 9.893, 25.442], [8.378, 7.472, 16.731], [8.217, 9.827, 21.349], [3.12, 0.54, 21.788], [7.595, 10.407, 19.472], [6.644, 5.749, 21.832], [8.897, 7.963, 21.01], [10.1, 7.455, 25.509], [3.102, 6.016, 23.986], [3.203, 8.451, 21.705], [2.959, 1.839, 20.08], [8.497, 2.544, 19.84], [10.086, 0.073, 21.756], [6.601, 6.019, 23.983], [4.136, 9.54, 17.781], [10.106, 2.202, 25.502], [10.412, 0.995, 17.839], [8.352, 8.606, 25.081], [4.748, 5.691, 19.732], [8.357, 4.611, 23.503], [1.356, 1.886, 23.684], [1.347, 9.858, 23.495], [1.159, 2.942, 19.831], [6.604, 9.898, 25.452], [4.281, 9.129, 15.028], [4.857, 9.859, 23.497], [10.106, 4.644, 25.46], [1.488, 9.699, 21.448], [3.102, 2.199, 25.509], [6.516, 8.494, 21.515], [7.037, 7.374, 19.083], [4.847, 4.608, 23.503], [4.851, 3.352, 25.084], [10.197, 3.377, 21.772], [6.602, 4.645, 25.454], [3.061, 7.012, 20.167], [5.575, 6.635, 17.951], [10.155, 6.907, 19.836], [10.392, 5.917, 21.835], [8.35, 7.135, 23.692], [10.104, 0.767, 23.976], [6.602, 2.205, 25.505], [1.352, 8.602, 25.08], [6.602, 0.77, 23.977], [3.104, 7.452, 25.512], [10.101, 9.896, 25.451], [8.353, 1.886, 23.689], [6.648, 3.243, 21.408], [5.848, 8.551, 17.259], [1.354, 3.351, 25.082], [1.352, 4.607, 23.501], [5.191, 4.682, 14.587], [1.329, 5.814, 16.51], [9.961, 0.222, 15.044], [8.052, 1.788, 14.208], [0.784, 1.535, 14.877], [4.679, 0.392, 19.523], [2.402, 8.152, 13.556], [1.001, 5.651, 13.446], [3.096, 2.29, 18.071], [2.996, 6.025, 16.438], [0.876, 7.286, 12.872], [4.452, 1.169, 10.453], [1.018, 7.32, 10.982], [6.142, 2.587, 18.007], [1.568, 0.25, 19.752], [6.798, 4.314, 13.852], [0.045, 4.719, 16.235], [4.58, 2.641, 17.033], [6.444, 5.689, 16.277], [7.312, 7.033, 20.781], [10.11, 2.531, 18.825], [1.253, 8.1, 20.233], [4.431, 8.435, 19.575], [4.016, 0.355, 14.83], [7.523, 2.911, 12.904], [9.881, 8.753, 18.562], [9.062, 5.234, 15.531], [4.152, 0.847, 13.195], [1.238, 4.416, 21.406], [0.619, 3.165, 15.655], [8.564, 5.575, 20.025], [3.091, 5.784, 21.815], [0.74, 9.938, 18.331], [4.831, 2.9, 15.075], [9.964, 4.017, 17.826], [2.38, 0.816, 15.295]]}, "structure_after_r2SCAN": {"cell_angstrom": [10.5, 10.5, 31.0], "elements": "O O Si O O O O O O Si Si O Si Si Si O O O Si O O O Si O O O Si Si O O Si O O O Si O Si O O Si O O O O O Si O Si O Si Si O O Si Si Si O O O O O Si O O O O Si Si O O O O Hf Hf O Hf O O Hf O Hf O O Hf Hf O Hf O Hf O O O O O O Hf O O O O O Hf O Hf O O Hf Hf O O Hf O O O O O O O O O Hf O O O O Hf O O Hf Hf Hf O O Hf O Hf Hf O O O O O Hf O Ta O O O Ta O O O O Al Ta O O O O O Al Ta O Al Ta O O Al Al O O O Ta O O O Al O O O", "tags": "100001000111110101000100000111101001000111011101100111001001000100101010111212121111222121222211111122111121212122212122121122121111222222221122111111111111111111111111111111111111", "positions_angstrom": [[5.073, 4.397, 10.418], [2.27, 1.735, 8.678], [4.449, 5.534, 6.481], [8.019, 7.15, 5.488], [8.524, 3.012, 6.713], [-0.004, 5.169, 10.769], [5.318, 6.712, 5.74], [0.569, 9.319, 8.928], [6.514, 10.289, 7.978], [3.053, 0.784, 9.785], [4.182, 8.337, 13.968], [5.864, 8.503, 10.049], [1.65, 2.139, 11.655], [6.218, 8.907, 11.581], [6.81, 8.898, 8.796], [4.407, 6.898, 14.785], [5.598, 1.404, 6.115], [8.329, 9.056, 9.406], [6.651, 0.181, 6.38], [6.735, 7.722, 7.686], [9.37, 0.597, 8.132], [5.087, 1.143, 16.279], [8.494, 4.187, 7.825], [1.124, 5.967, 8.604], [9.398, 8.479, 7.179], [2.342, 7.92, 7.457], [1.857, 1.486, 7.091], [9.818, 3.716, 10.473], [6.348, 10.493, 11.635], [4.222, 5.044, 12.803], [8.515, 0.807, 14.803], [7.057, 4.287, 8.526], [2.956, 3.107, 11.627], [2.818, 5.676, 6.387], [5.484, 4.293, 8.87], [1.106, 2.041, 13.146], [4.62, 2.615, 6.613], [8.17, 0.663, 5.944], [8.886, 5.684, 7.409], [8.36, 8.568, 13.399], [7.659, 8.3, 11.98], [9.986, 8.442, 13.286], [1.88, 10.378, 6.859], [4.59, 5.017, 16.402], [0.47, 2.632, 10.723], [1.252, 5.983, 10.207], [4.791, 5.529, 8.076], [3.752, 4.468, 11.338], [7.732, 7.453, 14.367], [1.972, 9.331, 8.092], [1.638, 6.504, 7.137], [8.605, 3.548, 11.473], [7.992, 10.038, 13.933], [5.305, 1.226, 11.79], [9.27, 1.555, 6.809], [6.573, 7.714, 6.066], [5.125, 8.337, 12.661], [0.367, 1.914, 6.532], [4.869, 4.063, 5.881], [8.06, 0.592, 16.346], [4.868, 2.918, 8.215], [9.285, 6.987, 6.527], [3.149, 9.836, 9.084], [6.112, 2.555, 12.062], [9.59, 3.572, 8.853], [6.321, 9.27, 5.594], [8.36, 6.777, 15.705], [9.541, 9.507, 8.435], [2.087, 0.693, 11.092], [3.066, 2.214, 6.293], [2.719, 5.455, 10.612], [0.346, 6.641, 6.136], [5.406, 5.007, 21.106], [8.988, 4.85, 21.149], [1.907, 6.282, 19.551], [3.66, 1.427, 23.709], [7.082, 1.242, 21.489], [8.91, 10.519, 23.23], [5.414, 10.238, 21.006], [7.158, 8.114, 25.244], [8.357, 9.6, 17.593], [4.114, 7.569, 17.582], [3.44, 3.992, 21.32], [7.054, 2.381, 19.586], [10.659, 6.675, 23.72], [3.656, 5.3, 25.194], [8.913, 4.01, 24.817], [5.27, 3.458, 19.825], [5.411, 9.262, 24.814], [2.727, 9.94, 17.496], [1.911, 7.791, 23.428], [5.408, 2.545, 23.424], [5.41, 7.793, 23.426], [3.657, 10.551, 25.177], [8.989, 7.984, 16.597], [8.781, 10.486, 21.102], [3.649, 1.192, 21.52], [8.157, 11.033, 19.232], [7.245, 6.391, 21.588], [9.486, 8.626, 20.766], [10.658, 8.113, 25.243], [3.66, 6.674, 23.72], [3.752, 9.131, 21.431], [3.504, 2.478, 19.848], [9.126, 3.177, 19.479], [10.631, 0.75, 21.538], [7.159, 6.677, 23.717], [4.652, 9.965, 17.48], [10.663, 2.86, 25.237], [11.1, 1.669, 17.29], [8.91, 9.264, 24.815], [5.285, 6.294, 19.591], [8.915, 5.269, 23.237], [1.914, 2.544, 23.418], [1.905, 10.516, 23.23], [1.733, 3.666, 19.547], [7.162, 10.556, 25.186], [4.402, 9.48, 15.093], [5.415, 10.517, 23.231], [10.664, 5.303, 25.195], [2.011, 10.374, 21.185], [3.66, 2.857, 25.244], [7.096, 9.155, 21.326], [7.613, 8.047, 18.937], [5.405, 5.267, 23.238], [5.409, 4.01, 24.819], [10.768, 4.006, 21.517], [7.16, 5.303, 25.188], [3.578, 7.664, 19.95], [6.142, 7.206, 17.896], [10.695, 7.581, 19.512], [10.916, 6.535, 21.579], [8.908, 7.794, 23.426], [10.662, 1.425, 23.71], [7.16, 2.863, 25.24], [1.91, 9.26, 24.815], [7.16, 1.428, 23.712], [3.662, 8.111, 25.246], [10.659, 10.554, 25.185], [8.911, 2.544, 23.424], [7.237, 3.898, 21.057], [6.392, 9.018, 17.01], [1.912, 4.009, 24.816], [1.91, 5.265, 23.235], [5.301, 5.016, 14.318], [1.828, 6.359, 16.28], [10.137, 0.653, 14.961], [8.135, 2.186, 14.098], [1.037, 1.915, 14.986], [5.225, 0.993, 19.3], [2.626, 8.389, 13.468], [1.101, 5.888, 13.724], [3.554, 2.784, 17.822], [3.493, 6.475, 16.352], [1.068, 7.456, 12.934], [4.485, 1.232, 10.364], [1.164, 7.386, 11.067], [6.646, 3.046, 17.681], [1.948, 0.985, 19.508], [6.933, 4.724, 13.626], [0.572, 5.349, 15.7], [5.035, 3.057, 16.78], [7.016, 6.157, 16.448], [7.913, 7.712, 20.616], [10.748, 3.156, 18.472], [1.757, 8.741, 20.06], [5.044, 8.994, 19.335], [4.232, 0.719, 14.722], [7.544, 3.194, 12.782], [10.416, 9.441, 18.325], [9.437, 5.69, 15.337], [4.378, 0.879, 13.06], [1.788, 5.075, 21.133], [1.043, 3.719, 15.269], [9.163, 6.217, 19.741], [3.599, 6.431, 21.577], [1.252, 10.615, 18.064], [5.013, 3.215, 14.803], [10.582, 4.606, 17.485], [2.66, 1.188, 15.287]]}, "run_times": ["melt and quench of 2 cells with the learned potential PET-MAD, 64 runs (180 atoms): 3,320 to 6,117 s each on 4 vCPUs (AMD EPYC, Intel Xeon).", "r²SCAN relaxation, 128 runs (180 atoms): 128 to 906 s each on 16 vCPUs (AMD EPYC, Intel Xeon).", "HSE06 single point, 4 runs (180 atoms): 454 to 671 s each on 16 vCPUs (AMD EPYC)."]}